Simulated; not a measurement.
{"formula": "Mg3Ag4Al2", "space_group": "C2/m", "property": "orbital make-up of the electronic states", "method": {"name": "r²SCAN, with Löwdin's projections of the states", "program": "our DFT code", "known_error": "In our tests on 61 crystals, our DFT code and VASP agreed within 0.05 eV on a centre and 1 point on a share nine times in ten, but another choice of orbitals often changes a share by 10 to 60% of itself, and typically moves a centre by 0.1 eV, or by 0.3 for an early metal's d and 0.7 for a metal's p."}, "notes": ["Our DFT code projects the states on free atoms' orbitals, made orthogonal by Löwdin's method, and our own script averages over energy, so counts and shares are approximate.", "A shell's centre is the mean energy of the middle 80% of its filled states, over all its element's atoms, and its marks are the means around their 10% and 90% points. Its count includes its share of the bonds, so a formally empty shell has one too.", "Energies are from the Fermi level, and states are counted down to −12 eV, or −17 for Al 3p. A shell may have gaps between its marks, so its centre is a mean and needn't be a level. Weight in a distant band can pull a mark far out, and the centre too.", "Densities of states are of both spins, and are converged to about 5%, except beside narrow peaks and in dips. Those at the Fermi level are averaged over about 0.1 eV, so beside a steep edge they take in its tail."], "caution": "Some of these results are doubtful; see the notes after them.", "values": {"filled_shells": {"Ag 4d": {"electrons_per_atom": 9.8, "centre_eV": -5.71, "lower_mark_eV": -6.4, "upper_mark_eV": -4.8}, "Al 3p": {"electrons_per_atom": 2.9, "centre_eV": -3.34, "lower_mark_eV": -7.0, "upper_mark_eV": -0.7}}, "states_at_the_fermi_level_per_eV_per_atom": 0.22, "mean_states_per_eV_per_atom_in_ranges_from_the_fermi_level": {"−1.5 to 0 eV": 0.28, "−0.3 to 0 eV": 0.24, "0 to 0.3 eV": 0.22, "0 to 1.5 eV": 0.26}, "shares_at_the_fermi_level_percent": {"Al 3p": 35, "Ag 4d": 6, "the rest": 59}, "states_at_the_fermi_level_per_eV_per_atom_of_its_element": {"Ag 4d": 0.031, "Al 3p": 0.35}}, "structure": {"cell": {"a": 8.244, "b": 4.544, "c": 8.634, "beta": 95.39}, "sites": [["Mg", "2a", 0, 0, 0], ["Mg", "4i", 0.3728, 0, 0.2291], ["Ag", "4i", 0.0536, 0, 0.3399], ["Ag", "4i", 0.3131, 0, 0.8952], ["Al", "4i", 0.2681, 0, 0.5908]], "relaxed_in": "r²SCAN", "starting_structure": "a calculated one from the Alexandria database"}, "ground_state": {"method": "r²SCAN", "program": "our DFT code", "energy_above_hull_meV_per_atom": 32, "magnetic_order": "none"}, "notes_on_the_results": {"notes": ["Within 1.5 eV of the Fermi level the density of states, per eV and atom and averaged over about 0.1 eV, is highest (0.32) at −1.05 eV. Within 1.5 eV of the Fermi level it is lowest (0.22) at +0.05 eV.", "The rest of the states lies in shells that aren't named, such as most elements' outer s, or in no orbital, as between the atoms. At the Fermi level it is so large that the named shells are a poor description. Most metals' empty p shells aren't projected on, so their neighbours' counts and shares take in part of that weight."]}, "run_times": {"this_property": ["Our DFT code, r²SCAN single point with density of states (9 atoms, 324 k-points, 2,312-point k-mesh for the density of states): 32 s on 16 vCPUs (AMD EPYC)."]}}